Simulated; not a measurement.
{"formula": "Tl3AlCl6", "space_group": "Cmc2_1", "property": "refractive index and optical absorption", "method": {"name": "r²SCAN+rVV10 by independent particles, moved to HSE06's gap, without excitons, local fields, phonons or spin–orbit coupling", "program": "dft", "known_error": "In our tests on 54 crystals with direct gaps over 1.2 eV, it missed the refractive index measured below the gap by 3% on average, while Abbe numbers were about a quarter too high, and absorption near the edge was often only half the measured."}, "notes": ["If p, d or f levels of Tl form a band edge, spin–orbit coupling mixes them, which can brighten a weak or forbidden transition, though not one that parity forbids, and can shrink the spread between polarisations.", "The onsets share the error of HSE06's gap. In our tests on ten halides of Tl or Pb, HSE06 without spin–orbit coupling missed the measured gap by 0.3 eV on average, either way.", "In our tests on five halides of Tl or Pb, HSE06's gap with the coupling was 0.4 to 1.0 eV narrower than the measured one.", "Coordinates of k are in the reciprocal axes of the conventional cell.", "The remaining notes are on the crystal's structure and ground state.", "Without spin–orbit coupling, the gap in r²SCAN+rVV10 of a halide of Tl or Pb is typically about 10% too narrow.", "With spin–orbit coupling a gap in r²SCAN+rVV10 is usually too narrow, so it needn't be nearer the real one than the gap without."], "caution": "Some of these results are doubtful; see the notes after them.", "values": {"refractive_index_at_long_wavelengths": 1.84, "electronic_permittivity": 3.38, "refractive_index_at_589_nm": 1.89, "refractive_index_at_589_nm_by_polarisation": {"along a": 1.89, "along b": 1.87, "along c": 1.9}, "birefringence_at_long_wavelengths": 0.025, "birefringence_at_589_nm": 0.029, "abbe_number": 25, "onset_of_direct_absorption_at_1_per_μm_eV": 4.61, "onset_above_band_gap_eV": 0.26, "onset_of_direct_absorption_at_10_per_μm_eV": 4.75, "direct_absorption_at_589_nm_per_μm": 0, "efficiency_of_an_ideal_solar_cell_0.5_μm_thick_by_direct_absorption_percent": 0.0}, "structure": {"cell": {"a": 10.935, "b": 15.703, "c": 7.506}, "sites": [["Tl", "4a", 0, 0.0999, 0], ["Tl", "8b", 0.1788, 0.4055, 0.0201], ["Al", "4a", 0, 0.2944, 0.5787], ["Cl", "4a", 0, 0.2644, 0.3021], ["Cl", "4a", 0, 0.4309, 0.6167], ["Cl", "8b", 0.1608, 0.2454, 0.7075], ["Cl", "8b", 0.1707, 0.0069, 0.2635]], "relaxed_in": "r²SCAN+rVV10", "starting_structure": "a calculated one from the Alexandria database"}, "ground_state": {"method": "r²SCAN+rVV10", "program": "dft", "energy_above_hull_meV_per_atom": 46, "magnetic_order": "none"}, "notes_on_the_results": {"notes": ["Every transition is moved up by 0.54 eV, which makes the least direct gap 4.40 eV, as in HSE06. The band gap in HSE06 is 4.35 eV, and without phonons nothing is absorbed between the two.", "The transition across r²SCAN+rVV10's least direct gap, at the zone-boundary point k = (0, 1, 0), is forbidden or nearly so: its Kane energy 2|p|²/m is under 0.01 eV. The first transition at that point whose mean Kane energy is 1 eV or more lies 0.33 eV higher.", "Some polarisation reaches 1 per μm at 4.56 eV, and at 4.94 eV all of them do, a spread of 0.39 eV. By axis, it is first reached at 4.56 eV along a, 4.66 eV along b and 4.94 eV along c.", "Up to 11 eV, the mean ε₂, smoothed by 0.1 eV, has a peak of 5.7 at 7.0 eV.", "Spin–orbit coupling, which is left out, narrows the least direct gap by 0.21 eV, and may move the onsets by as much.", "The remaining notes are on the crystal's structure and ground state.", "The crystal's relaxation moved far from the starting structure.", "The crystal's strongest bonds, judged by their lengths, formed chains before its relaxation, and now form a three-dimensional network."]}, "run_times": {"this_property": ["HSE06 single point with band energies (20 atoms, 8 k-points, bands at 3 k-points): 31 s on 16 vCPUs (Intel Xeon 6975P-C).", "r²SCAN+rVV10 single point with independent-particle optics (20 atoms, 36 k-points, 195 bands, k·p interpolation between the k-points): 2.9 min on 4 vCPUs (Intel Xeon).", "r²SCAN+rVV10 single point with independent-particle optics (20 atoms, 36 k-points, 1 k-point for the optics, 53 empty bands): 1.7 min on 4 vCPUs (Intel Xeon).", "Together these used 26 vCPU-minutes."]}}